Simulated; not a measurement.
{"formula": "FeP3O9", "space_group": "Cc", "property": "surface energy and band edges", "of": {"face": "(0 1 0)", "termination": "O (out of P2O2), with half a plane of O at 0.59 Å, P (out of P3O3) at 1.03 Å, O at 1.84 Å, FeO at 2.09 Å, 2 O at 2.98 Å, P2O3 (out of P3O3) at 3.33 Å, O at 3.69 Å, O at 3.80 Å, half a plane of O at 3.93 Å, PO2 at 4.29 Å, P2O (out of P2O2) at 4.41 Å and O at 4.96 Å beneath it as cut"}, "method": {"name": "r²SCAN+U (U = 2.5 eV on Fe) on a slab", "program": "dft"}, "notes": ["The cut isn't flat, but goes round some atoms.", "The cut breaks 10.0 Fe–O (1.99 to 2.01 Å) bonds per nm², for the two new faces together.", "With a U, the d or f electrons at a face may have several states, and no other was sought.", "The slab is bare and stoichiometric. A learned potential (PET-OMat) chose its cut and starting positions, from which r²SCAN+U relaxed it, with its middle held.", "The remaining notes are on the crystal's structure and ground state.", "In our tests on oxides, the gap in r²SCAN with a U missed measured ones by 0.5 eV on average, and was about as often too wide as too narrow.", "r²SCAN+U can choose the wrong magnetic order, or give one to a crystal that really has none."], "values": {"surface_energy_J_per_m2": null, "ionisation_energy_eV": null, "electron_affinity_eV": null}, "structure": {"cell": {"a": 13.205, "b": 19.171, "c": 9.456, "beta": 126.96}, "sites": [["Fe", "4a", 0, 0.0786, 0], ["Fe", "4a", 0.0022, 0.4108, 0.0027], ["Fe", "4a", 0.4811, 0.2564, 0.9662], ["P", "4a", 0.1295, 0.1949, 0.3043], ["P", "4a", 0.131, 0.1365, 0.8134], ["P", "4a", 0.1442, 0.4728, 0.8358], ["P", "4a", 0.2245, 0.3552, 0.708], ["P", "4a", 0.2522, 0.3136, 0.256], ["P", "4a", 0.266, 0.0206, 0.7769], ["P", "4a", 0.3479, 0.1379, 0.6556], ["P", "4a", 0.352, 0.1989, 0.1529], ["P", "4a", 0.3627, 0.469, 0.6765], ["O", "4a", 0.0184, 0.2132, 0.3006], ["O", "4a", 0.0314, 0.1084, 0.8261], ["O", "4a", 0.0477, 0.4644, 0.8683], ["O", "4a", 0.0883, 0.1688, 0.6427], ["O", "4a", 0.1004, 0.1622, 0.1405], ["O", "4a", 0.1265, 0.4691, 0.2187], ["O", "4a", 0.1294, 0.3073, 0.565], ["O", "4a", 0.1329, 0.3365, 0.0843], ["O", "4a", 0.1511, 0.0141, 0.1232], ["O", "4a", 0.1523, 0.401, 0.761], ["O", "4a", 0.2168, 0.1435, 0.4647], ["O", "4a", 0.2163, 0.1912, 0.9675], ["O", "4a", 0.2209, 0.26, 0.3548], ["O", "4a", 0.232, 0.0772, 0.8652], ["O", "4a", 0.2622, 0.4079, 0.6158], ["O", "4a", 0.2813, 0.4763, 0.021], ["O", "4a", 0.3329, 0.0625, 0.709], ["O", "4a", 0.3348, 0.2712, 0.2159], ["O", "4a", 0.3383, 0.3672, 0.3875], ["O", "4a", 0.3399, 0.3254, 0.8723], ["O", "4a", 0.3546, 0.1903, 0.7773], ["O", "4a", 0.3654, 0.0225, 0.4297], ["O", "4a", 0.3743, 0.1428, 0.2775], ["O", "4a", 0.3958, 0.5013, 0.3451], ["O", "4a", 0.4514, 0.21, 0.1268], ["O", "4a", 0.4544, 0.1377, 0.6417], ["O", "4a", 0.4718, 0.4462, 0.6792]], "relaxed_in": "r²SCAN+U (U = 2.5 eV on Fe)", "starting_structure": "a measured one from the Crystallography Open Database", "slab": {"atoms": 234, "thickness_A": 28.8, "surface_cell": {"a": 9.46, "b": 10.66, "gamma": 98.2}}}, "ground_state": {"method": "r²SCAN+U", "program": "dft", "energy_above_hull_meV_per_atom": 0, "magnetic_order": "antiferromagnetic"}, "notes_on_the_results": {"notes": ["The slab, or the cell that it's set against, may not have kept the crystal's state of spins and orbitals, since the slab has under a quarter of that cell's gap. More than 3.5 Å below the face, neighbouring atoms move 1.4 Å against each other as the slab relaxes, so it may no longer be a piece of this crystal. So its figures are unreliable, and none is given as a value."], "on_the_method": {"known_error": "None applies, since it gives no value."}}, "run_times": {"this_property": ["The learned potential PET-OMat, first guess at the structure, which DFT may not use (78 atoms): 33 s on 4 vCPUs (AMD EPYC).", "The learned potential PET-OMat, screening and relaxations of candidate slabs, 10 runs: from 10 s (at most 96 atoms) to 22 min (at most 200 atoms, 10 faces) on 16 vCPUs, summing to 55 min.", "r²SCAN+U single point, 12 runs (spin-polarised): from 7.2 min (78 atoms, 240 k-points) to 75 min (234 atoms, 36 k-points, cell with vacuum) on 32 vCPUs, summing to 7.3 h.", "r²SCAN+U single point, 16 runs (spin-polarised): from 44 s (78 atoms, 12 k-points) to 37 min (156 atoms, 25 k-points, cell with vacuum) on 16 vCPUs (AMD EPYC), summing to 2.6 h.", "r²SCAN+U single point (78 atoms, 216 k-points, spin-polarised): 14 min on 16 vCPUs (Intel Xeon).", "r²SCAN+U single point (78 atoms, 240 k-points, spin-polarised): 21 s on one H100 GPU.", "r²SCAN+U single point, 2 runs (spin-polarised): 5.2 min (78 atoms, 252 k-points) and 28 min (156 atoms, 36 k-points, cell with vacuum) on 32 vCPUs (AMD EPYC).", "r²SCAN+U relaxation in a fixed cell (156 atoms, 4 k-points, spin-polarised, cell with vacuum, 8 steps): 8.0 min on 16 vCPUs (AMD EPYC).", "r²SCAN+U relaxation in a fixed cell (156 atoms, 16 k-points, spin-polarised, cell with vacuum, 9 steps): 17 min on 32 vCPUs (AMD EPYC).", "r²SCAN+U relaxation in a fixed cell, 4 runs (spin-polarised, cell with vacuum): from 15 min (234 atoms, 9 k-points, 11 steps) to 83 min (234 atoms, 16 k-points, 19 steps) on 32 vCPUs (AMD EPYC), summing to 2.8 h.", "r²SCAN+U relaxation in a fixed cell, 2 runs (156 atoms, 4 k-points, spin-polarised, cell with vacuum): 14 min (14 steps) and 16 min (25 steps) on 16 vCPUs (AMD EPYC).", "r²SCAN+U single point with band energies, 2 runs (234 atoms, bands at 14 k-points, spin-polarised, cell with vacuum): 32 min (25 k-points) and 55 min (36 k-points) on 32 vCPUs.", "r²SCAN+U single point with band energies, 3 runs (spin-polarised): from 28 s (78 atoms, 6 k-points, bands at 1 k-point) to 18 min (234 atoms, 9 k-points, bands at 14 k-points, cell with vacuum) on 16 vCPUs (AMD EPYC), summing to 20 min.", "HSE06 single point, 2 runs (spin-polarised): 82 s (78 atoms, 6 k-points) and 18 min (156 atoms, 4 k-points, cell with vacuum) on 32 vCPUs.", "HSE06 single point (156 atoms, 4 k-points, spin-polarised, cell with vacuum): 16 min on 16 vCPUs (AMD EPYC).", "Together these used 487 vCPU-hours and 21 s of an H100.", "These runs were for 9 cuts of its faces together."]}}